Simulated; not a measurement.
{"formula": "BaMn2As2", "space_group": "I4/mmm", "property": "surface energy and band edges", "of": {"face": "(1 0 3)", "termination": "Mn, with As at 0.53 Å beneath it as cut"}, "method": {"name": "r²SCAN on a slab, with HSE06 for the band edges that are marked so", "program": "dft", "known_error": "Magnets with a gap are untested, and on ten faces of other crystals ionisation energies were on average 0.8 eV too low in r²SCAN and 0.4 eV off in HSE06, and up to 1.7 and 1.1 too low."}, "notes": ["The slab was started in the crystal's magnetic order, and no other was tried at the face.", "The moments are sizes, for each element's outermost atoms, however deep those lie. Each is within a sphere whose radius is about 0.4 of its atom's shortest bond, so a change in that bond at the face changes the value by that alone.", "The cut breaks 10.5 Ba–As (3.50 Å), 5.2 Mn–As (2.55 Å) and 5.2 Mn–Mn (2.94 Å) bonds per nm², for the two new faces together.", "The slab's atoms weren't shaken in DFT, so any distortion that orders the orbitals at the face may have been missed. In our tests with a U on six faces whose ions have a choice of orbitals, shaking lowered two surface energies, by 12 and 23%.", "The slab is bare and stoichiometric. A learned potential (PET-OMat) chose its cut and starting positions, from which r²SCAN relaxed it, with its middle held. A reconstruction may have been missed.", "The remaining notes are on the crystal's structure and ground state.", "r²SCAN can choose the wrong magnetic order, or give one to a crystal that really has none."], "caution": "The crystal's structure or ground state is in some doubt; see the notes after the results.", "values": {"surface_energy_J_per_m2": 0.64, "ionisation_energy_eV": 3.64, "electron_affinity_eV": 3.06, "ionisation_energy_hse06_eV": 3.98, "electron_affinity_hse06_eV": 2.93, "gap_at_face_eV": 0.59, "tensile_surface_stress_averaged_over_directions_N_per_m": 0.6, "outer_atoms_move_out_from_slab_middle_A": {"Mn": -0.19}, "moment_within_spheres_of_topmost_atoms_μB": {"Mn": 4.07}, "their_moment_within_spheres_in_the_crystal_μB": {"Mn": 3.94}}, "structure": {"cell": {"a": 4.162, "c": 13.491}, "sites": [["Ba", "2a", 0, 0, 0], ["Mn", "4d", 0, 0.5, 0.25], ["As", "4e", 0, 0, 0.3593]], "relaxed_in": "r²SCAN", "starting_structure": "a calculated one from the Materials Project", "slab": {"atoms": 30, "thickness_A": 18.3, "surface_cell": {"a": 4.16, "b": 9.42, "gamma": 102.8}}}, "ground_state": {"method": "r²SCAN", "program": "dft", "energy_above_hull_meV_per_atom": 0, "magnetic_order": "antiferromagnetic"}, "notes_on_the_results": {"notes": ["The remaining notes are on the crystal's structure and ground state.", "Without a U, the gap in r²SCAN of a compound with moments on an open d shell can be several times too narrow."]}, "run_times": {"this_property": ["The learned potential PET-OMat, first guess at the structure, which DFT may not use (5 atoms): 11 s on 4 vCPUs (AMD EPYC).", "The learned potential PET-OMat, screening and relaxations of candidate slabs, 3 runs (at most 96 atoms): from 32 s (1 face) to 1.8 min (12 faces) on 16 vCPUs, summing to 3.0 min.", "r²SCAN relaxation in a fixed cell, 8 runs (spin-polarised, cell with vacuum): from 36 s (20 atoms, 16 k-points, 5 steps) to 2.7 min (60 atoms, 9 k-points, 4 steps) on 16 vCPUs (AMD EPYC), summing to 11 min.", "r²SCAN single point, 6 runs (spin-polarised): from 27 s (10 atoms, 5×5×5 k-mesh) to 58 s (20 atoms, 8 k-points, cell with vacuum) on 4 vCPUs (AMD EPYC), summing to 4.0 min.", "r²SCAN single point, 10 runs (spin-polarised): from 19 s (10 atoms, 144 k-points) to 3.0 min (60 atoms, 16 k-points, cell with vacuum) on 16 vCPUs (AMD EPYC), summing to 10 min.", "r²SCAN single point with band energies, 4 runs (spin-polarised, cell with vacuum): from 80 s (30 atoms, 25 k-points, bands at 28 k-points) to 6.1 min (60 atoms, 16 k-points, bands at 20 k-points) on 16 vCPUs (AMD EPYC), summing to 12 min.", "r²SCAN single point with band energies, 2 runs (5 atoms, bands at 1 k-point, spin-polarised): 12 s (75 k-points) and 15 s (147 k-points) on 4 vCPUs (AMD EPYC).", "HSE06 single point with band energies, 2 runs (5 atoms, 75 k-points, bands at 2 k-points, spin-polarised): 31 s each on 16 vCPUs (AMD EPYC).", "HSE06 single point, 4 runs (spin-polarised): from 39 s (5 atoms, 75 k-points) to 39 min (20 atoms, 16 k-points, cell with vacuum) on 16 vCPUs (AMD EPYC), summing to 92 min.", "HSE06 single point (40 atoms, 6 k-points, spin-polarised, cell with vacuum): 59 min on 32 vCPUs (AMD EPYC).", "Together these used 66 vCPU-hours.", "These runs were for 4 cuts of its faces together."]}}